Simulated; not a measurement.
{"material": "amorphous SiO₂/largely crystalline HfO₂ with an oxide layer of Pb", "family": "dipole layers between amorphous silica and largely crystalline hafnia", "design": {"dopant": "Pb", "codopant": null, "share": 50}, "added_cations_1e14_per_cm2": {"Pb": 7.26}, "method": "Learned potentials made this structure. NEP89 quenched the two films, and PET-MAD relaxed them, and then, with every mass set to 25 u, melted the middle of the stack at 5000 K, held it at 3200 K for 4.5 ps, cooled it to 1400 K in 9 ps and then to 100 K, and relaxed it. r²SCAN at 500 eV (PAW, Γ point, dipole correction) then relaxed it for up to 12 steps, towards 0.12 eV/Å. Atoms tagged 0 stayed where the potentials put them, and those tagged 2 moved as one body. The undoped stacks' and crystalline oxides' values were calculated beforehand in the DFT code, with the same PAW files. A threshold shift is the vacuum step of a blank, which is the same stack with a layer of HfO₂, less this stack's.", "check_against_measurements": "This method missed its check: for six elements, differences between mean shifts were 0.32 V off, where 0.25 was allowed and predicting no change gives 0.44. That supports a large change's direction, and not its size. The other quantities are unchecked. No measured shift was compared for Pb.", "limits": "There is no silicon channel, gate metal or fixed charge, and the layer was put at the interface by hand. The potentials have no explicit long-range electrostatics. PET-MAD's energies favour large dipoles more than r²SCAN's do, so it probably exaggerates differences between layers. The slab's free faces can set its gap. The melt's height is fixed by an assumed volume for each oxide, which the added thickness mostly repeats.", "note": "This is one small glass. Its step scatters from glass to glass by 0.6 to 1.2 V, depending on the layer, so only the mean of many is a prediction. A state's shares are as the DFT code divides it among the atoms, and another division would give other shares.", "zero_of_the_shifts": "The blank only adds HfO₂ to HfO₂, which should shift nothing, yet its vacuum step lies 0.26 ± 0.05 V from that of the stack with no layer, for an unknown cause. So the zero of these shifts is unsure by about that much, and those from the blank were mostly more negative than the measured ones.", "threshold_shift_of_all_cells_V": {"mean": -0.876, "standard_error": 0.071, "cells": 128, "mean_from_the_stack_with_no_layer": -0.611}, "r2SCAN": {"vacuum_step_hafnia_less_silica_eV": -0.945, "slab_gap_eV": 3.522, "highest_filled_state_shares": {"Si": 0.02, "O": 0.69, "Hf": 0.02, "Pb": 0.28}, "lowest_empty_state_shares": {"Si": 0.02, "O": 0.39, "Hf": 0.03, "Pb": 0.56}, "threshold_shift_V": -0.921, "largest_force_left_eV_per_angstrom": 0.473, "dopants": {"Pb": {"effective_coordination_number": 3.16, "oxygen_bond_angstrom": 2.314, "share_of_its_oxygens_on_Si": 0.61, "share_of_its_oxygens_on_Hf": 0.5}}, "Si_O_Si_bridges": 42, "oxygens_on_one_Si": 12, "O_O_bonds": 0}, "structure_from_the_learned_potentials": {"cell_angstrom": [10.5, 10.5, 30.0], "elements": "Si O O O O Si O Si O O O O O O O O Si O O O O Si Si O Si Si Si Si O O O O O O O O O Si O O O Si Si O O O Si O Si Si Si Si O O Si O O O O O O O Si Si O O Si Si O Si O O O O O O O Hf O O O O O O Hf Hf Hf Hf Hf Hf Hf O O Hf Hf Hf Hf Hf Hf Hf Hf Hf Hf O O O O O Hf O O O Hf O O Hf O O O O O O O O O O O O O Hf O O Hf O O O O O Hf O O O O O O Pb Pb O O Pb Pb O O Pb Pb O O O Pb Pb", "tags": "0000011001100101111111111000100010000001101111100111010010010100111111102211121211121211122221211111122122122111212211122212221222112222111221121111111111111111", "positions_angstrom": [[9.438, 1.567, 7.515], [3.667, 6.087, 7.675], [10.252, 8.343, 5.895], [7.912, 2.169, 7.668], [0.241, 3.894, 8.797], [9.891, 9.559, 11.971], [5.897, 9.85, 13.252], [0.986, 3.529, 7.423], [6.335, 0.138, 7.43], [6.735, 5.329, 11.501], [0.295, 0.616, 14.889], [3.45, 8.221, 9.198], [4.907, 9.695, 5.538], [1.656, 2.097, 10.714], [9.073, 8.654, 8.394], [0.302, 4.413, 13.464], [1.467, 4.866, 12.426], [3.475, 9.01, 12.52], [0.941, 5.217, 10.91], [2.215, 1.054, 13.126], [2.33, 9.43, 15.012], [6.308, 6.724, 10.817], [4.979, 9.158, 12.052], [1.927, 6.301, 13.062], [10.186, 4.939, 9.896], [6.342, 1.71, 7.785], [2.511, 9.424, 8.608], [1.383, 8.343, 6.098], [0.571, 9.277, 13.06], [2.467, 2.821, 7.546], [5.47, 8.047, 7.478], [5.261, 2.635, 6.969], [8.021, 3.793, 13.201], [9.355, 0.16, 6.735], [1.267, 4.969, 6.749], [10.402, 2.577, 6.659], [9.43, 6.233, 9.135], [3.481, 10.419, 5.95], [10.253, 1.352, 8.909], [1.741, 10.24, 9.738], [5.312, 6.383, 9.598], [2.72, 5.62, 6.428], [7.207, 3.014, 17.168], [9.033, 4.265, 10.81], [5.859, 1.804, 9.355], [5.56, 7.642, 11.913], [2.675, 2.131, 11.982], [7.583, 8.795, 6.15], [6.082, 9.27, 6.615], [5.502, 1.167, 10.781], [1.436, 10.367, 14.01], [9.005, 7.704, 9.676], [2.229, 6.995, 5.664], [10.223, 0.483, 11.3], [9.071, 9.065, 6.806], [2.196, 9.582, 5.38], [7.274, 3.582, 18.764], [1.453, 8.596, 7.704], [3.56, 4.339, 5.762], [7.495, 7.625, 10.213], [3.37, 10.364, 7.59], [9.896, 8.384, 10.858], [4.518, 7.212, 8.487], [3.714, 2.834, 6.449], [7.521, 1.242, 14.298], [8.859, 6.311, 12.611], [7.224, 0.287, 13.034], [8.231, 4.925, 12.075], [4.215, 1.873, 11.505], [0.711, 0.933, 10.116], [6.79, 1.301, 11.792], [3.457, 1.497, 5.519], [0.253, 9.8, 22.594], [3.758, 2.027, 22.802], [9.064, 0.681, 20.748], [8.588, 2.131, 17.178], [8.954, 7.786, 17.082], [7.256, 0.554, 24.183], [5.556, 3.421, 20.919], [7.252, 9.8, 22.596], [7.263, 8.735, 19.097], [7.188, 6.249, 18.697], [2.046, 3.43, 20.887], [5.504, 6.961, 24.614], [7.242, 4.869, 20.424], [3.756, 0.553, 24.181], [9.06, 2.132, 19.287], [7.26, 10.082, 20.532], [1.973, 7.379, 19.377], [2.004, 8.392, 23.078], [9.005, 3.145, 23.098], [9.003, 4.519, 24.567], [2.006, 1.704, 24.618], [9.013, 7.457, 19.105], [5.505, 8.391, 23.078], [0.251, 10.048, 20.476], [1.937, 2.178, 19.119], [5.454, 2.087, 19.366], [5.494, 7.476, 19.14], [3.744, 4.867, 20.502], [3.712, 10.075, 20.494], [7.254, 5.811, 24.193], [3.754, 5.811, 24.192], [7.222, 1.065, 19.134], [9.004, 6.96, 24.613], [5.503, 9.765, 24.545], [9.087, 8.644, 20.898], [2.002, 4.519, 24.567], [5.506, 3.143, 23.099], [1.996, 8.65, 20.957], [1.998, 5.96, 20.828], [1.968, 0.684, 20.619], [0.254, 5.81, 24.191], [3.809, 3.532, 18.962], [3.753, 4.551, 22.613], [0.255, 0.554, 24.181], [3.816, 0.955, 18.908], [5.714, 2.307, 17.207], [5.446, 0.655, 20.827], [0.254, 4.552, 22.612], [5.504, 4.519, 24.567], [7.255, 4.553, 22.612], [0.19, 0.916, 18.802], [0.255, 2.029, 22.803], [9.007, 9.764, 24.546], [2.003, 6.96, 24.612], [3.55, 8.828, 18.847], [3.755, 7.275, 22.796], [0.254, 7.274, 22.795], [9.005, 8.39, 23.078], [0.331, 6.242, 18.936], [8.909, 3.42, 20.912], [2.006, 3.143, 23.098], [9.006, 1.703, 24.62], [7.254, 7.274, 22.795], [7.257, 2.029, 22.804], [0.221, 3.431, 19.044], [5.529, 5.944, 20.632], [0.243, 4.829, 20.478], [5.508, 1.704, 24.62], [2.006, 9.766, 24.546], [8.949, 5.936, 20.581], [5.38, 8.642, 20.87], [3.75, 9.799, 22.593], [5.425, 7.962, 17.128], [9.645, 2.692, 14.779], [6.183, 3.104, 14.045], [2.18, 2.338, 17.134], [0.327, 8.761, 18.888], [10.32, 6.572, 14.166], [3.672, 3.738, 16.703], [5.186, 10.067, 10.706], [7.227, 4.049, 15.944], [7.158, 6.812, 16.238], [9.876, 10.073, 16.856], [2.627, 3.695, 12.463], [8.449, 9.774, 12.686], [3.669, 6.286, 18.931], [4.177, 9.894, 16.857], [3.441, 7.564, 14.114]]}, "structure_after_r2SCAN": {"cell_angstrom": [10.5, 10.5, 30.0], "elements": "Si O O O O Si O Si O O O O O O O O Si O O O O Si Si O Si Si Si Si O O O O O O O O O Si O O O Si Si O O O Si O Si Si Si Si O O Si O O O O O O O Si Si O O Si Si O Si O O O O O O O Hf O O O O O O Hf Hf Hf Hf Hf Hf Hf O O Hf Hf Hf Hf Hf Hf Hf Hf Hf Hf O O O O O Hf O O O Hf O O Hf O O O O O O O O O O O O O Hf O O Hf O O O O O Hf O O O O O O Pb Pb O O Pb Pb O O Pb Pb O O O Pb Pb", "tags": "0000011001100101111111111000100010000001101111100111010010010100111111102211121211121211122221211111122122122111212211122212221222112222111221121111111111111111", "positions_angstrom": [[9.438, 1.567, 7.515], [3.667, 6.087, 7.675], [10.252, 8.343, 5.895], [7.912, 2.169, 7.668], [0.241, 3.894, 8.797], [9.827, 9.595, 11.913], [5.821, 9.827, 13.148], [0.986, 3.529, 7.423], [6.335, 0.138, 7.43], [6.739, 5.357, 11.529], [0.068, 0.784, 14.812], [3.45, 8.221, 9.198], [4.907, 9.695, 5.538], [1.633, 2.156, 10.659], [9.073, 8.654, 8.394], [0.324, 4.482, 13.438], [1.459, 4.968, 12.383], [3.388, 9.124, 12.415], [0.929, 5.273, 10.867], [2.069, 1.212, 13.103], [2.188, 9.686, 14.936], [6.294, 6.724, 10.801], [4.894, 9.168, 11.944], [1.854, 6.412, 13.014], [10.168, 4.937, 9.888], [6.342, 1.71, 7.785], [2.511, 9.424, 8.608], [1.383, 8.343, 6.098], [0.464, 9.367, 13.057], [2.467, 2.821, 7.546], [5.47, 8.047, 7.478], [5.261, 2.635, 6.969], [8.078, 3.916, 13.297], [9.355, 0.16, 6.735], [1.267, 4.969, 6.749], [10.402, 2.577, 6.659], [9.43, 6.233, 9.135], [3.481, 10.419, 5.95], [10.253, 1.352, 8.909], [1.751, 10.258, 9.734], [5.338, 6.352, 9.558], [2.72, 5.62, 6.428], [6.385, 4.17, 16.716], [9.03, 4.274, 10.829], [5.834, 1.842, 9.34], [5.445, 7.643, 11.823], [2.624, 2.228, 11.94], [7.583, 8.795, 6.15], [6.082, 9.27, 6.615], [5.444, 1.202, 10.754], [1.22, 10.558, 13.957], [8.994, 7.699, 9.671], [2.229, 6.995, 5.664], [10.196, 0.521, 11.274], [9.071, 9.065, 6.806], [2.196, 9.582, 5.38], [6.39, 4.557, 18.327], [1.453, 8.596, 7.704], [3.56, 4.339, 5.762], [7.485, 7.637, 10.218], [3.37, 10.364, 7.59], [9.9, 8.406, 10.826], [4.518, 7.212, 8.487], [3.714, 2.834, 6.449], [7.392, 1.126, 14.3], [8.903, 6.382, 12.529], [7.141, 0.277, 12.971], [8.252, 4.968, 12.095], [4.16, 1.895, 11.492], [0.716, 0.949, 10.108], [6.718, 1.36, 11.783], [3.457, 1.497, 5.519], [-0.525, 10.718, 22.04], [2.98, 2.944, 22.248], [8.288, 1.593, 20.175], [7.752, 3.302, 16.639], [8.296, 8.493, 16.534], [6.478, 1.472, 23.629], [4.746, 4.341, 20.397], [6.474, 10.717, 22.042], [6.518, 9.69, 18.46], [6.488, 7.165, 18.288], [1.269, 4.341, 20.327], [4.726, 7.878, 24.06], [6.483, 5.815, 19.95], [2.978, 1.47, 23.627], [8.29, 3.055, 18.724], [6.49, 10.992, 19.958], [1.218, 8.3, 18.813], [1.226, 9.309, 22.524], [8.227, 4.062, 22.544], [8.225, 5.436, 24.013], [1.228, 2.622, 24.064], [8.248, 8.313, 18.623], [4.727, 9.308, 22.524], [-0.522, 10.974, 19.908], [1.174, 3.08, 18.609], [4.68, 3.014, 18.845], [4.774, 8.338, 18.607], [2.976, 5.788, 19.952], [2.955, 10.992, 19.935], [6.476, 6.728, 23.639], [2.976, 6.729, 23.638], [6.448, 1.998, 18.57], [8.226, 7.877, 24.059], [4.725, 10.683, 23.991], [8.286, 9.561, 20.343], [1.224, 5.436, 24.013], [4.728, 4.06, 22.545], [1.246, 9.568, 20.385], [1.235, 6.885, 20.265], [1.194, 1.599, 20.093], [-0.524, 6.728, 23.637], [3.032, 4.462, 18.403], [2.975, 5.468, 22.059], [-0.523, 1.472, 23.627], [3.017, 1.914, 18.397], [4.957, 3.31, 16.675], [4.682, 1.571, 20.28], [-0.524, 5.47, 22.058], [4.726, 5.436, 24.013], [6.477, 5.47, 22.058], [-0.564, 1.874, 18.262], [-0.523, 2.946, 22.249], [8.229, 10.681, 23.992], [1.225, 7.878, 24.058], [2.89, 9.735, 18.293], [2.977, 8.192, 22.242], [-0.524, 8.191, 22.241], [8.227, 9.307, 22.524], [-0.433, 7.149, 18.396], [8.146, 4.332, 20.35], [1.228, 4.06, 22.544], [8.228, 2.62, 24.066], [6.476, 8.191, 22.241], [6.479, 2.946, 22.25], [-0.544, 4.369, 18.467], [4.739, 6.866, 20.118], [-0.511, 5.739, 19.927], [4.73, 2.621, 24.066], [1.228, 10.683, 23.992], [8.23, 6.854, 20.117], [4.66, 9.559, 20.311], [2.972, 10.717, 22.039], [4.746, 8.627, 16.553], [10.042, 3.082, 15.126], [6.193, 3.14, 13.87], [1.383, 3.328, 16.545], [-0.447, 9.668, 18.349], [10.26, 6.664, 14.147], [3.092, 4.62, 16.165], [5.162, 10.102, 10.626], [6.268, 5.279, 15.578], [6.533, 7.648, 15.469], [8.744, 10.712, 16.327], [2.626, 3.799, 12.394], [8.355, 9.771, 12.573], [2.914, 7.19, 18.37], [3.776, 10.664, 16.351], [3.286, 7.799, 14.124]]}, "run_times": ["melt and quench of 2 cells with the learned potential PET-MAD, 64 runs (160 atoms): 1,930 to 5,071 s each on 4 vCPUs (AMD EPYC, Intel Xeon).", "r²SCAN relaxation, 128 runs (160 atoms): 90 to 915 s each on 16 vCPUs (AMD EPYC, Intel Xeon).", "HSE06 single point, 4 runs (160 atoms): 415 to 471 s each on 16 vCPUs (AMD EPYC)."]}